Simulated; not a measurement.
{"formula": "NaNO2", "space_group": "Imm2", "property": "relaxed structure and ground state", "method": {"name": "LDA", "program": "dft", "in_general": "The crystal is relaxed with density functional theory in a plane-wave PAW code, using LDA, the local density approximation, with spin. DFT starts from a learned potential's guess (PET-MAD or PET-OMat) where that lies near the starting structure, and from the starting structure too where the guess goes far. A few collinear magnetic orders are tried wherever a moment survives, and the relaxation keeps the starting symmetry unless such an order lowers it. All this is at 0 K, for perfectly ordered crystals, without zero-point energy, spin–orbit coupling, a Hubbard U or long-range dispersion forces.", "caveats": ["Its PAW files were made for PBE, and in tests two programs' LDA formation energies typically differed by 0.01 eV per atom, and by 0.02 in oxides."]}, "structure": {"cell": {"a": 3.384, "b": 5.308, "c": 5.373}, "sites": [["Na", "2a", 0, 0, 0], ["N", "2a", 0, 0, 0.4609], ["O", "4d", 0, 0.1977, 0.5866]], "relaxed_in": "LDA", "starting_structure": "a measured one from the Crystallography Open Database", "before_relaxation": {"space_group": "Imm2", "cell": {"a": 3.502, "b": 5.379, "c": 5.521}, "sites": [["Na", "2a", 0, 0, 0], ["N", "2a", 0, 0, 0.4656], ["O", "4d", 0, 0.1965, 0.5883]]}}, "values": {"volume_Å3_per_atom": 12.06, "density_g_per_cm3": 2.37, "formation_energy_eV_per_atom": -1.145, "band_gap_eV": 2.29, "least_direct_gap_eV": 2.5, "magnetic_order": "none"}, "measured": ["Measured at 30 K: a = 3.502 Å, b = 5.379 Å and c = 5.521 Å (Gohda et al., Acta Crystallographica B, 2000; COD 2101996). The relaxed volume is 7.2% smaller. In the measured cell, the relaxed fractional coordinates put every atom within 0.02 Å of its measured place."], "notes_on_the_results": {"notes": ["Relaxed NaNO₂: space group Imm2, 4 atoms in the primitive cell, 12.06 Å³ per atom, 2.37 g/cm³", "Neighbours: Na has 6 O (4 at 2.38 and 2 at 2.46 Å) and 1 N at 2.48 Å [1 more N at 2.90 Å]. N has 2 O at 1.25 Å (114° apart) and 1 Na at 2.48 Å. O has 1 N at 1.25 Å and 3 Na (2 at 2.38 and 1 at 2.46 Å). The shortest Na–Na distance is 3.38 Å.", "Formation energy: −1.145 eV per atom, from bcc Na (space group Im-3m), N₂ molecules and O₂ molecules.", "Magnetism: no moments survive from a start with parallel spins.", "Band gap (LDA): 2.29 eV, indirect, from the zone-boundary point k = (0.5, 0.5, 0.5) to a point near k = (0.44, 0, 0). The least direct gap is 2.50 eV, at the zone-boundary point k = (0.5, 0.5, 0.5). Here k is in the reciprocal axes of the conventional cell."]}, "run_times": {"this_calculation": ["The learned potential PET-MAD, first guess at the structure, which DFT may not use (4 atoms): 13 s on 4 vCPUs (Intel Xeon).", "LDA single point, 2 runs (4 atoms): 2 s (180 k-points, spin-polarised) and 2 s (768 k-points) on 4 vCPUs (AMD EPYC).", "LDA relaxation (4 atoms, 180 k-points, 6 steps): 5 s on 4 vCPUs (AMD EPYC).", "LDA single point with band energies, 3 runs (4 atoms, 180 k-points): from 1 s (bands at 25 k-points) to 2 s (bands at 196 k-points) on 4 vCPUs (AMD EPYC), summing to 4 s.", "Together these used 1.7 vCPU-minutes."]}}